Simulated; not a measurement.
{"formula": "LiNpO2(PO4)", "space_group": "P-1", "property": "electric field gradients and quadrupole couplings", "method": {"name": "r²SCAN+U (U = 1 eV on Np)", "program": "dft", "known_error": "In our tests on 74 crystals, none a known magnet or with a U, 83 quadrupole couplings lay typically 10% from the measured ones, but small ones can be far off, and in four salts with nearly degenerate d orbitals Fe's Mössbauer splittings were mostly 1.6 to 3 times too large."}, "notes": ["The gradients are for atoms at rest. Vzz is the tensor's principal value of largest size. A coupling is the size of eQVzz/h, for the isotope's tabulated quadrupole moment Q (Stone, IAEA, INDC(NDS)-0833, 2021). A site's number counts its element's sites in the structure's order.", "Spin–orbit coupling is left out, which can move the gradients at and beside Np. In our tests it moved some heavy elements' by next to nothing, and Bi's in Bi₂Se₃ by over half.", "The gradients are those of the magnetic state, whose order, uneven filling of the orbitals or slight distortion can give a site a gradient or an asymmetry that the structure's symmetry forbids. Where it makes a site's atoms differ, the largest is given. An NQR line leaves out the hyperfine field of that order, which would split it.", "The remaining notes are on the crystal's structure and ground state.", "The ground state's moments on neptunium are the spins alone, without the orbital moments that spin–orbit coupling brings. The real moments on neptunium, and their order, may be quite different, or they may vanish.", "With spin–orbit coupling a gap in r²SCAN+U is usually too narrow, so it needn't be nearer the real one than the gap without.", "r²SCAN+U can choose the wrong magnetic order, or give one to a crystal that really has none."], "caution": "Some of these results are doubtful; see the notes after them.", "structure": {"cell": {"a": 4.949, "b": 5.157, "c": 9.819, "alpha": 89.79, "beta": 82.27, "gamma": 75.42}, "sites": [["Li", "2i", 0.0624, 0.5513, 0.2257], ["Np", "1a", 0, 0, 0], ["Np", "1h", 0.5, 0.5, 0.5], ["P", "2i", 0.4223, 0.9806, 0.2578], ["O", "2i", 0.171, 0.5228, 0.6011], ["O", "2i", 0.2176, 0.1489, 0.1656], ["O", "2i", 0.2189, 0.6756, 0.0131], ["O", "2i", 0.2844, 0.1334, 0.8267], ["O", "2i", 0.306, 0.7476, 0.3185], ["O", "2i", 0.4482, 0.1619, 0.3751]], "relaxed_in": "r²SCAN+U (U = 1 eV on Np)", "starting_structure": "a guess, made by putting other elements into another crystal's structure, and relaxing or resizing it with learned potentials"}, "values": {"sites": {"Li": {"Vzz_1e21_V_per_m2": 0.074, "asymmetry": 0.97, "isotope": "7Li", "quadrupole_coupling_size_MHz": 0.072, "highest_NQR_line_MHz": 0.041}, "Np1": {"Vzz_1e21_V_per_m2": null}, "Np2": {"Vzz_1e21_V_per_m2": null}, "P": {"Vzz_1e21_V_per_m2": -0.42, "asymmetry": 0.63}, "O1": {"Vzz_1e21_V_per_m2": 3.23, "asymmetry": 0.31, "isotope": "17O", "quadrupole_coupling_size_MHz": 2.0, "highest_NQR_line_MHz": 0.59}, "O2": {"Vzz_1e21_V_per_m2": 8.41, "asymmetry": 0.26, "isotope": "17O", "quadrupole_coupling_size_MHz": 5.2, "highest_NQR_line_MHz": 1.54}, "O3": {"Vzz_1e21_V_per_m2": 2.1, "asymmetry": 0.32, "isotope": "17O", "quadrupole_coupling_size_MHz": 1.3, "highest_NQR_line_MHz": 0.382}, "O4": {"Vzz_1e21_V_per_m2": 8.79, "asymmetry": 0.11, "isotope": "17O", "quadrupole_coupling_size_MHz": 5.44, "highest_NQR_line_MHz": 1.63}, "O5": {"Vzz_1e21_V_per_m2": 8.56, "asymmetry": 0.53, "isotope": "17O", "quadrupole_coupling_size_MHz": 5.3, "highest_NQR_line_MHz": 1.52}, "O6": {"Vzz_1e21_V_per_m2": 9.34, "asymmetry": 0.37, "isotope": "17O", "quadrupole_coupling_size_MHz": 5.78, "highest_NQR_line_MHz": 1.69}}}, "ground_state": {"method": "r²SCAN+U", "program": "dft", "energy_above_hull_meV_per_atom": 0, "magnetic_order": "ferromagnetic", "kind_of_order_is_decided_in_this_method": false}, "notes_on_the_results": {"notes": ["In 10²¹ V/m², Vzz comes out as +116 (asymmetry 0.13) at Np1 and +105 (asymmetry 0.67) at Np2. That isn't given as a value, since the f shell may be partly filled, and this calculation can't be relied on for which of its orbitals are filled.", "Where the asymmetry is near 1, Vzz's sign and axis say little.", "The remaining notes are on the crystal's structure and ground state.", "The magnetic order is undecided, since the lowest states are too close to rank with confidence.", "The gap depends on the order: in r²SCAN+U and on the same k-points, another state, with opposed spins and no net moment, has a gap that is 0.09 eV wider.", "The electrons with a U may settle in several states, and this is the lowest that a search found in this cell."]}, "run_times": {"this_property": ["r²SCAN+U single point with electric field gradients (18 atoms, 168 k-points, spin-polarised): 58 s on 16 vCPUs (Intel Xeon)."]}}